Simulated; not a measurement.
{"formula": "Rb3La3USe8", "space_group": "R-3m", "property": "effective masses", "method": {"name": "r²SCAN+rVV10 without spin–orbit coupling or phonons, as the bare bands' conductivity masses, averaged over each edge's carriers at 300 K", "program": "The DFT code and BoltzTraP2 26.3.1"}, "notes": ["A carrier's mass is the harmonic mean over directions.", "The distance to the next band is the least at one k-point, among the states within 0.1 eV of the edge.", "The masses are averaged over magnetic domains.", "The moments are held in their order, which a real crystal may have lost at 300 K. Another order, even of nearly the same energy, can halve or double a heavy mass.", "Values are capped at 50 mₑ. A heavier mass is only rough, and the interpolation's noise can make it far too light.", "In reality an actinide's 5f bands are much changed by spin–orbit coupling and by correlation, which are left out, so the figures for any edge that is made of them are only a rough guide.", "The remaining notes are on the crystal's structure and ground state.", "A partly filled 5f shell has several states in r²SCAN, and a calculation can end in one that is up to 0.1 eV per atom above the lowest, with another gap and another ranking of the magnetic orders.", "The ground state's moments on uranium are the spins alone, without the orbital moments that spin–orbit coupling brings. The real moments on uranium, and their order, may be quite different, or they may vanish.", "r²SCAN puts the filled 5f levels of uranium too high and the empty ones too low, so the real gap may be much wider than r²SCAN's.", "With spin–orbit coupling a gap in r²SCAN+rVV10 is usually too narrow, so it needn't be nearer the real one than the gap without.", "r²SCAN+rVV10 can choose the wrong magnetic order, or give one to a crystal that really has none."], "caution": "Some of these results are doubtful; see the notes after them.", "structure": {"cell": {"a": 8.761, "c": 23.877}, "sites": [["Rb", "9d", 0.5, 0, 0.5], ["La", "9e", 0.5, 0, 0], ["U", "3a", 0, 0, 0], ["Se", "6c", 0, 0, 0.2652], ["Se", "18h", 0.1588, 0.8412, 0.0651]], "relaxed_in": "r²SCAN+rVV10", "starting_structure": "a calculated one from the Alexandria database"}, "values": {"electron_mass_mₑ": 20, "electron_masses_by_direction_mₑ": {"in the ab plane": 13, "along c": "over 50"}, "electron_density_of_states_mass_mₑ": 8.7, "effective_density_of_conduction_states_at_300_K_per_cm3": 6.5e+20, "distance_to_the_next_conduction_band_of_its_spin_eV": 0.06, "hole_mass_mₑ": 18, "hole_masses_by_direction_mₑ": {"in the ab plane": 13, "along c": "over 50"}, "hole_density_of_states_mass_mₑ": 8.6, "effective_density_of_valence_states_at_300_K_per_cm3": 6.3e+20, "distance_to_the_next_valence_band_of_its_spin_eV": 0.03}, "ground_state": {"method": "r²SCAN+rVV10", "program": "dft", "energy_above_hull_meV_per_atom": 23, "magnetic_order": "antiferromagnetic", "kind_of_order_is_decided_in_this_method": false}, "notes_on_the_results": {"notes": ["Electrons: 13.3 mₑ in the ab plane and over 850 along c, with a harmonic mean of 19.8. Their density-of-states mass, with all bands and valleys, is 8.72 mₑ. At the edge's own wavevector, the next band of its spin lies 0.20 eV higher. Among the states within 0.1 eV of the edge, that vertical distance falls to about 0.06 eV.", "Holes: 12.6 mₑ in the ab plane and 110 along c, with a harmonic mean of 18.0. Their density-of-states mass, with all bands and valleys, is 8.59 mₑ. At the edge's own wavevector, the next band of its spin lies 0.04 eV lower. Among the states within 0.1 eV of the edge, that vertical distance falls to about 0.03 eV.", "The gap of these bands, 0.94 eV, is well under HSE06's, 2.61, so their edges may be other states than the real ones, or have other shapes.", "The magnetic cell is twice as large as the crystal's primitive cell. That folds the bands, so the next band can be the same one, brought from another wavevector.", "The remaining notes are on the crystal's structure and ground state.", "The ground state's band edges weren't searched for again with spin–orbit coupling, so its gap with that may be too wide."], "on_the_method": {"known_error": "We have no test on magnets or on bands as narrow as its electrons' and holes', whose masses depend strongly on the functional, and whose real carriers often hop as small polarons."}}, "run_times": {"this_property": ["r²SCAN+rVV10 single point with band energies, 4 runs (30 atoms, 48 k-points, spin-polarised): from 3.8 min (bands at 31 k-points) to 11 min (bands at 320 k-points) on 16 vCPUs (Intel Xeon), summing to 31 min.", "BoltzTraP2, band interpolation and Boltzmann transport (30 atoms, 10 bands, 78 irreducible k-points): 4 s on 4 vCPUs (Intel Xeon).", "Together these used 8.2 vCPU-hours."]}}